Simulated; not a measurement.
{"formula": "RbSrInO3", "space_group": "Cmcm", "property": "refractive index and optical absorption", "method": {"name": "r²SCAN by independent particles, moved to HSE06's gap, without excitons, local fields, phonons or spin–orbit coupling", "program": "dft", "known_error": "In our tests on 54 crystals with direct gaps over 1.2 eV, it missed the refractive index measured below the gap by 3% on average, while Abbe numbers were about a quarter too high, and absorption near the edge was often only half the measured."}, "notes": ["The onsets share the error of HSE06's gap. In our tests on 31 oxides and halides of Zn, Cd, Ga, In, Ge, Sn or Sb, HSE06's gap was nearly always narrower than the measured one, by 0.55 eV on average.", "The remaining notes are on the crystal's structure and ground state.", "The gap in r²SCAN is typically 20 to 30% too narrow, by our tests."], "values": {"refractive_index_at_long_wavelengths": 1.79, "electronic_permittivity": 3.21, "refractive_index_at_589_nm": 1.83, "refractive_index_at_589_nm_by_polarisation": {"along a": 1.82, "along b": 1.84, "along c": 1.83}, "birefringence_at_long_wavelengths": 0.021, "birefringence_at_589_nm": 0.022, "abbe_number": 27, "onset_of_direct_absorption_at_1_per_μm_eV": 3.83, "onset_above_band_gap_eV": 0.28, "onset_of_direct_absorption_at_10_per_μm_eV": 4.56, "direct_absorption_at_589_nm_per_μm": 0, "efficiency_of_an_ideal_solar_cell_0.5_μm_thick_by_direct_absorption_percent": 0.3}, "structure": {"cell": {"a": 6.127, "b": 12.165, "c": 6.038}, "sites": [["Rb", "4c", 0, 0.2448, 0.25], ["Sr", "4c", 0, 0.5814, 0.25], ["In", "4c", 0, 0.9417, 0.25], ["O", "4c", 0, 0.7736, 0.25], ["O", "8e", 0.2289, 0, 0]], "relaxed_in": "r²SCAN", "starting_structure": "a calculated one, made by putting other elements into a structure from the Materials Project or the Crystallography Open Database and relaxing it with the learned potential PET-OMat"}, "ground_state": {"method": "r²SCAN", "program": "dft", "energy_above_hull_meV_per_atom": 35, "magnetic_order": "none"}, "notes_on_the_results": {"notes": ["Every transition is moved up by 0.83 eV, which makes the least direct gap 3.56 eV, as in HSE06. That is also its band gap, to within 0.02 eV.", "The transition across r²SCAN's least direct gap, at Γ, is forbidden or nearly so: its Kane energy 2|p|²/m is under 0.01 eV. The first transition at that point whose mean Kane energy is 1 eV or more lies 0.43 eV higher.", "Some polarisation reaches 1 per μm at 3.70 eV, and at 4.25 eV all of them do, a spread of 0.55 eV. By axis, it is first reached at 3.81 eV along a, 4.25 eV along b and 3.70 eV along c.", "Up to 11 eV, the mean ε₂, smoothed by 0.1 eV, has a peak of 3.4 at 8.7 eV."]}, "run_times": {"this_property": ["HSE06 single point with band energies (12 atoms, 48 k-points, bands at 4 k-points): 14 s on 16 vCPUs (AMD EPYC).", "r²SCAN single point with independent-particle optics (12 atoms, 96 k-points, 48-point k-mesh for the optics, 105 bands, k·p interpolation between the k-points): 61 s on 4 vCPUs (Intel Xeon).", "r²SCAN single point with independent-particle optics (12 atoms, 96 k-points, 1 k-point for the optics, 32 empty bands): 25 s on 4 vCPUs (Intel Xeon).", "Together these used 9.5 vCPU-minutes."]}}